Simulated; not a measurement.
{"conductor": "Os (hcp)", "boundary": "Σ7 (21-30)[0001] symmetric tilt boundary", "disorientation_deg": 21.8, "series": ["The resistance of grain boundaries in Os (hcp): symmetric tilt about [0001]", "The resistance of grain boundaries in Os (hcp): twins by 180° about the boundary's normal", "The resistance of the Σ7 (21-30)[0001] symmetric tilt boundary in hcp conductors"], "method": "Landauer transmission at zero bias between two semi-infinite perfect crystals, from plane-wave PAW DFT in our DFT code, in r²SCAN, PBEsol, LAK (the meta-GGA of Lebeda, Aschebrock and Kümmel) and PBEsol+SOC (with spin–orbit coupling), all on one structure. The junction's potential comes from a slab of 108 atoms, with about 15 Å or more of each crystal, k-points that span 38 Å or more, a Gaussian smearing of 0.1 eV and no search for lower electronic states. Each crystal's potential comes from a bulk run of its own. The plane waves fade out smoothly around 540 eV in r²SCAN, 330 eV in PBEsol, 570 eV in LAK and 330 eV in PBEsol+SOC. The conductance per area, G, is averaged over the electrons' energies at 300 K, with the atoms at rest, and is summed over 696 inequivalent k-points in r²SCAN, which the program refined. With G₁ and G₂ the perfect crystals' ballistic conductances, the specific resistance is 1/G − (1/G₁ + 1/G₂)/2, a formula that takes the arriving electrons' directions to be randomised. 1 fΩ m² is 10⁻¹⁵ Ω m². In r²SCAN, PBEsol, LAK and PBEsol+SOC we left out the program's second self-consistent run, at 300 K and on refined k-points.", "structure_found_by": "The clean boundary is flat, ordered and at 0 K. 545 trials on interatomic potentials, ranked by the learned potential PET-MAD, proposed its forms. r²SCAN relaxed the best in a periodic bicrystal, whose boundaries are about 13 Å apart, and this is the lowest that ended soundly, or the simplest that ties with it. It was then set between two perfect crystals at r²SCAN's lattice, which were held at the offset of that bicrystal's grains, and r²SCAN relaxed the 19 Å between them again, in a slab with about 7 Å or more of each.", "tests": "On 15 ordered grain boundaries in 11 conductors, 25 Å of each crystal in the slab changed the resistance by at most 0.5%. Relaxing a region about 10 Å thicker around each of those boundaries changed its resistance by at most 2%. As a second code, SIESTA with TBtrans repeated 200 of our smaller ordered boundaries in PBEsol, on the same structures and by the same formula. Of those, 95 had a guest, and 183 were drawn at random. It gave no result on 2 more. Our DFT code's whole resistance differed from SIESTA's by a median 1.3%, and by at most 20%.", "lab_check": "This method missed its lab check. As a share of what measured polycrystals show for each boundary crossed, which is itself uncertain by up to twofold, the median resistance of clean coincidence boundaries was about 90% in Al, 20% in Cu and 20% in Ni. Against less certain measurements it was about 50% in Au and 80% in Mo. Aluminium's coherent twin resisted 9 times as much as in its one measurement, in each of two programs. Earlier studies by this method missed too, as real boundaries in bulk metals resisted more than the calculated ones.", "doubts": ["Some of these results are doubtful; see the notes after them."], "results": {"r²SCAN": {"specific_resistance_fOhm_m2": 1.5, "conductance_per_fOhm_m2": 0.4237, "perfect_crystal's_ballistic_conductance_per_fOhm_m2": 1.17, "percent_of_channels_reflected": 63.7, "program's_estimate_of_the_k_sum's_error_in_the_conductance_percent": 0.8}, "PBEsol": {"specific_resistance_fOhm_m2": 1.47, "conductance_per_fOhm_m2": 0.4313, "perfect_crystal's_ballistic_conductance_per_fOhm_m2": 1.18, "percent_of_channels_reflected": 63.3, "program's_estimate_of_the_k_sum's_error_in_the_conductance_percent": 0.8}, "LAK": {"specific_resistance_fOhm_m2": 1.67, "conductance_per_fOhm_m2": 0.3906, "perfect_crystal's_ballistic_conductance_per_fOhm_m2": 1.12, "percent_of_channels_reflected": 65.1, "program's_estimate_of_the_k_sum's_error_in_the_conductance_percent": 0.7}, "PBEsol+SOC": {"specific_resistance_fOhm_m2": 1.55, "conductance_per_fOhm_m2": 0.4068, "perfect_crystal's_ballistic_conductance_per_fOhm_m2": 1.11, "percent_of_channels_reflected": 63.2, "program's_estimate_of_the_k_sum's_error_in_the_conductance_percent": 0.9}}, "range_across_methods_as_percent_of_their_mean": 12.8, "resistivity_that_one_such_boundary_across_a_line_every_10_nm_would_add_uOhm_cm": {"r²SCAN": 15.0, "PBEsol": 14.7, "LAK": 16.7, "PBEsol+SOC": 15.5}, "copper_calculated_likewise": {"boundary": "Σ5 (210)[001] symmetric tilt boundary", "specific_resistance_fOhm_m2": {"r²SCAN": 0.142, "PBEsol": 0.14, "LAK": 0.146}, "this_boundary's_over_that": {"r²SCAN": 11, "PBEsol": 10, "LAK": 11}}, "the_boundary": {"about": "In r²SCAN, for the clean boundary in the periodic bicrystal. A bond joins atoms within 3.28 Å. An atom is disturbed if its neighbours lie, as a root mean square, over a tenth of the shortest bond from their places in either grain.", "lattice_constants_A": [2.738, 2.738, 4.318], "energy_J_m2": 2.336, "excess_volume_A3_per_A2": 0.27, "repeat's_area_A2": 31.3, "the_boundary's_plane_is": "no mirror or glide plane", "disturbed_atoms_per_nm2": 38.4, "net_bonds_missing_per_nm2": 19.2, "shortest_distances_A": {"bicrystal": {"Os–Os": 2.46}, "bulk": {"Os–Os": 2.68}}}, "its_electrons": {"method": "r²SCAN", "percent_reflected_at_0.15_eV_below_the_Fermi_level_at_it_and_0.15_eV_above": [64, 63, 66], "least_and_most_Bader_charge_e": {"between_the_crystals": {"Os": [-0.04, 0.02]}, "in_the_lower_crystal": {"Os": 0.0}}}, "structure": {"repeat_in_the_plane_A": [[4.3175, 0.0, 0.0], [0.0, 7.2441, 0.0]], "lower_crystal": {"fills_the_heights_below_A": 3.273, "vectors_A": [[4.3175, 0.0, 0.0], [0.0, 7.2441, 0.0], [0.0, -2.5872, 0.8962]], "atoms_A": [["Os", 5.861, 2.328, 5.812], ["Os", 3.702, 3.881, 6.111]]}, "atoms_between_A": [["Os", 3.701, 4.396, 3.425], ["Os", 1.544, 0.253, 4.031], ["Os", 3.702, 1.809, 4.323], ["Os", 1.543, 4.919, 4.919], ["Os", 3.703, 6.464, 5.225], ["Os", 1.542, 2.332, 5.808], ["Os", 3.702, 3.883, 6.107], ["Os", 1.54, 6.984, 6.71], ["Os", 3.702, 1.298, 6.998], ["Os", 1.544, 4.39, 7.624], ["Os", 3.699, 5.942, 7.921], ["Os", 1.548, 1.81, 8.507], ["Os", 3.709, 3.375, 8.789], ["Os", 1.533, 6.477, 9.419], ["Os", 3.698, 0.755, 9.681], ["Os", 1.546, 3.926, 10.314], ["Os", 3.679, 5.436, 10.649], ["Os", 1.552, 1.293, 11.149], ["Os", 3.733, 2.795, 11.353], ["Os", 1.496, 5.969, 12.067], ["Os", 3.723, 0.412, 12.406], ["Os", 2.754, 4.034, 13.233], ["Os", 0.663, 2.347, 13.572], ["Os", 2.744, 6.417, 14.287], ["Os", 0.607, 4.915, 14.49], ["Os", 2.797, 1.814, 14.99], ["Os", 0.612, 0.304, 15.326], ["Os", 2.779, 4.377, 15.959], ["Os", 0.625, 2.855, 16.22], ["Os", 2.768, 6.997, 16.851], ["Os", 0.611, 5.432, 17.132], ["Os", 2.778, 2.32, 17.718], ["Os", 0.615, 0.768, 18.015], ["Os", 2.774, 4.92, 18.641], ["Os", 0.618, 3.362, 18.929], ["Os", 2.775, 0.261, 19.533], ["Os", 0.616, 5.955, 19.831], ["Os", 2.774, 2.842, 20.414], ["Os", 0.616, 1.297, 20.72], ["Os", 2.774, 5.431, 21.317], ["Os", 0.615, 3.875, 21.608], ["Os", 2.775, 0.774, 22.214]], "upper_crystal": {"fills_the_heights_above_A": 22.366, "vectors_A": [[-4.3175, 0.0, 0.0], [0.0, -7.2441, 0.0], [0.0, 2.5872, 0.8962]], "atoms_A": [["Os", -1.543, 4.916, 18.632], ["Os", 0.616, 3.363, 18.931]]}}, "notes_on_the_results": {"doubts": ["In the transmission's longer slab r²SCAN leaves a force of 0.11 eV/Å on a relaxed atom."]}, "run_times": ["r²SCAN relaxation between two leads, in our DFT code (74 atoms): 180 s on 32 vCPUs (Intel Xeon).", "r²SCAN transmission in our DFT code (108 atoms): 3,924 s on 32 vCPUs (Intel Xeon).", "PBEsol transmission in our DFT code (108 atoms): 1,237 s on 32 vCPUs (AMD EPYC).", "LAK transmission in our DFT code (108 atoms): 2,427 s on 32 vCPUs (Intel Xeon).", "PBEsol+SOC transmission in our DFT code (108 atoms): 664 s on one H100."]}